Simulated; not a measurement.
{"formula": "CaMn4Ge6", "space_group": "I-42m", "property": "altermagnetism and spin splitting", "method": {"name": "r²SCAN", "program": "dft", "known_error": "Its classing of a given order agreed with a second analysis for all 137 antiferromagnets in our tests, so it is as sure as the calculated order and structure."}, "notes": ["The remaining notes are on the crystal's structure and ground state.", "r²SCAN can give a metal moments that are too large, or that the real one lacks, and can choose the wrong order."], "caution": "The crystal's structure or ground state is in some doubt; see the notes after the results.", "values": {"is_altermagnet": false, "largest_spin_moment_within_a_sphere_μB": 2.98, "best_other_order_less_best_altermagnet_meV_per_magnetic_atom": -70}, "structure": {"cell": {"a": 6.547, "c": 8.972}, "sites": [["Ca", "2a", 0, 0, 0], ["Mn", "8i", 0.1588, 0.1588, 0.4145], ["Ge", "4c", 0, 0.5, 0], ["Ge", "8i", 0.198, 0.198, 0.6938]], "relaxed_in": "r²SCAN", "starting_structure": "a calculated one from the Open Quantum Materials Database"}, "ground_state": {"method": "r²SCAN", "program": "dft", "energy_above_hull_meV_per_atom": 211, "magnetic_order": "antiferromagnetic"}, "notes_on_the_results": {"notes": ["In the calculated order, spins are parallel out to 2.94 Å, and opposed in half of the Mn–Mn pairs at 4.57 Å and in all at 4.72 Å. The real crystal's pattern can be another.", "It isn't an altermagnet, since a translation takes one spin's atoms to the other's, which makes the two spins' bands the same at every k-point. Of the orders that were searched, the best altermagnet lies 70 meV per Mn higher. That compares the best order of each sort on the structure and k-points of the search's rougher runs, and so leaves out what each gains by relaxing.", "The remaining notes are on the crystal's structure and ground state.", "In its magnetic order, a distortion strains the crystal by up to 0.7% and shifts atoms by up to 0.09 Å, which is averaged out in the structure that is given."]}}